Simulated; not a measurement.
{"material": "amorphous Fe₉₁Ta₉", "nominal_atomic_percent": {"Fe": 91.0, "Ta": 9.0}, "how_its_cells_were_made": "The learned potential PET-OMat-S 1.0 cooled 4 melts of about 101 atoms (starting temperature 1600 to 1900 K) at 13 to 140 K/ps, with its pressure corrected to DFT's, to 45% of their starting temperature, and then to 300 K in a few ps. VASP, in r²SCAN at one k-point, with collinear spin from a ferromagnetic start, then relaxed each glass's atoms and volume at 0 K. So fast a quench leaves more disorder than a real glass has, and the composition may really crystallise or unmix.", "cell": "Number 1 of 4. One cell's values scatter about the glass's.", "atoms_in_the_cell": {"Fe": 94, "Ta": 10}, "structure": {"method": "A learned potential's quench, relaxed in r²SCAN by VASP.", "cubic_cell_side_angstrom": 10.927, "positions_angstrom": {"Fe": [[5.29, 8.09, 0.48], [6.13, 0.18, 3.94], [5.97, 7.35, 3.01], [9.65, 4.14, 0.8], [5.35, 9.09, 4.77], [7.02, 6.63, 7.9], [7.34, 9.73, 10.85], [2.41, 9.31, 7.6], [2.99, 7.04, 0.19], [7.75, 5.08, 10.12], [0.07, 8.38, 7.87], [1.16, 5.45, 0.9], [6.2, 4.99, 3.58], [9.51, 9.84, 6.58], [1.29, 9.27, 9.99], [3.08, 9.06, 5.21], [8.95, 1.85, 1.22], [1.4, 5.27, 5.04], [7.46, 7.35, 10.46], [4.79, 10.13, 7.62], [9.78, 6.5, 0.55], [4.3, 2.93, 6.66], [2.5, 1.5, 1.8], [5.67, 3.61, 10.47], [7.28, 3.69, 1.26], [0.57, 6.95, 9.95], [7.84, 8.23, 1.79], [0.06, 1.25, 5.87], [4.81, 0.9, 1.82], [0.58, 10.88, 8.16], [2.84, 5.07, 7.04], [7.2, 0.13, 8.47], [8.58, 8.98, 8.68], [5.14, 10.52, 10.22], [9.91, 5.28, 5.4], [0.27, 6.01, 7.46], [3.08, 0.23, 9.03], [10.51, 4.45, 9.48], [3.78, 8.74, 9.49], [3.7, 10.59, 3.56], [0.18, 3.72, 6.86], [10.06, 8.25, 2.6], [3.89, 3.7, 8.91], [8.84, 4.57, 7.71], [1.58, 3.21, 10.91], [3.92, 4.45, 4.58], [1.89, 7.33, 6.15], [5.21, 5.25, 6.46], [3.84, 5.89, 2.43], [9.75, 8.8, 0.02], [8.84, 7.3, 6.51], [6.98, 9.18, 6.7], [5.5, 0.81, 6.13], [4.94, 3.34, 1.96], [8.75, 3.96, 3.32], [3.7, 8.32, 2.74], [6.28, 2.98, 5.03], [10.62, 5.59, 2.94], [2.07, 2.96, 5.56], [8.98, 2.98, 5.62], [5.84, 9.68, 2.15], [0.87, 9.8, 5.8], [4.54, 7.71, 7.06], [6.5, 7.09, 5.43], [6.12, 8.62, 8.96], [10.51, 2.12, 10.26], [10.66, 7.69, 4.95], [9.2, 0.15, 10.17], [3.81, 1.89, 10.72], [6.33, 4.16, 8.24], [5.31, 1.69, 8.63], [2.01, 5.07, 9.42], [1.08, 8.07, 1.24], [0.08, 3.35, 4.31], [7.53, 4.97, 5.78], [2.41, 7.15, 8.48], [7.12, 2.05, 2.98], [4.04, 6.79, 4.75], [1.46, 9.47, 3.3], [8.35, 10.59, 2.26], [7.92, 5.86, 1.79], [0.2, 2.62, 1.89], [5.72, 5.68, 0.93], [1.3, 1.08, 3.83], [7.96, 8.94, 4.31], [8.45, 6.59, 3.97], [10.16, 10.21, 4.13], [1.39, 0.74, 10.57], [7.22, 2.38, 7.17], [9.32, 6.7, 8.98], [9.66, 1.54, 3.53], [8.06, 2.75, 9.69], [3.53, 4.56, 0.36], [1.7, 6.99, 3.37]], "Ta": [[2.83, 0.57, 6.28], [9.56, 1.71, 7.89], [4.87, 6.16, 9.35], [0.02, 10.79, 1.54], [4.07, 2.03, 4.06], [2.14, 3.9, 2.79], [8.08, 0.56, 5.37], [3.11, 10.01, 0.84], [6.66, 1.28, 0.28], [1.71, 2.41, 8.31]]}}, "density": {"method": "The volume that VASP's r²SCAN gave after the learned potential's quench.", "known_error": "Against 31 measured amorphous metals it was 3% high on average, and its root-mean-square error in a change was 9%.", "g_per_cm3": 8.98}}